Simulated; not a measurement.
{"formula": "Mg2ZnIn", "space_group": "P4/mmm", "property": "surface energy and work function", "of": {"face": "(1 0 0)", "termination": "half a plane of Mg, with ZnIn at 1.58 Å beneath it as cut"}, "method": {"name": "r²SCAN on a slab", "program": "dft", "known_error": "In our r²SCAN tests, work functions were 0.2 eV too low on average and up to 0.7 (37 faces of 16 crystals), and five elements' mean surface energies within 21% of measurement; compounds' are untested."}, "notes": ["The surface stress is rough: in our test on one face of a metal, it went from 0.8 to 1.9 N/m with the mesh and the thickness.", "The cut leaves half of one plane on each side, and a face that ends in a whole plane can have very different values.", "The slab is bare and stoichiometric. A learned potential (PET-OMat) chose its cut and starting positions, from which r²SCAN relaxed it. A reconstruction may have been missed, and no other thickness was tried."], "values": {"surface_energy_J_per_m2": 0.8, "work_function_eV": 3.82, "tensile_surface_stress_averaged_over_directions_N_per_m": 1.0, "outer_atoms_move_out_from_slab_middle_A": {"Mg": -0.12}}, "structure": {"cell": {"a": 3.167, "c": 8.028}, "sites": [["Mg", "2g", 0, 0, 0.2175], ["Zn", "1c", 0.5, 0.5, 0], ["In", "1d", 0.5, 0.5, 0.5]], "relaxed_in": "r²SCAN", "starting_structure": "a calculated one from the Alexandria database", "slab": {"atoms": 40, "thickness_A": 15.8, "surface_cell": {"a": 3.17, "b": 16.06, "gamma": 90.0}}}, "ground_state": {"method": "r²SCAN", "program": "dft", "energy_above_hull_meV_per_atom": 55, "magnetic_order": "none"}, "notes_on_the_results": {"notes": ["The cut breaks 15.7 Mg–In (3.19 Å), 15.7 Mg–Zn (2.84 Å), 7.9 Mg–Mg (3.17 Å), 3.9 In–In (3.17 Å) and 3.9 Zn–Zn (3.17 Å) bonds per nm², for the two new faces together.", "Another cut of this face gives 0.82 J/m², as the mean of its two sides.", "Another cut of this face gives 0.78 J/m²."]}, "run_times": {"this_property": ["The learned potential PET-OMat, first guess at the structure, which DFT may not use (4 atoms): 11 s on 4 vCPUs (AMD EPYC).", "The learned potential PET-OMat, screening and relaxations of candidate slabs, 3 runs (at most 112 atoms): from 32 s (1 face) to 2.8 min (14 faces) on 16 vCPUs (AMD EPYC), summing to 4.2 min.", "r²SCAN relaxation in a fixed cell, 5 runs (cell with vacuum): from 11 s (16 atoms, 72 k-points, 4 steps) to 95 s (40 atoms, 36 k-points, 7 steps) on 16 vCPUs, summing to 4.0 min.", "r²SCAN relaxation in a fixed cell (8 atoms, 144 k-points, cell with vacuum, 4 steps): 36 s on 4 vCPUs (Intel Xeon).", "r²SCAN single point, 6 runs: from 11 s (8 atoms, 1,458 k-points) to 2.2 min (40 atoms, 72 k-points, cell with vacuum) on 16 vCPUs, summing to 4.7 min.", "r²SCAN single point, 5 runs: from 24 s (4 atoms, 2,916 k-points) to 64 s (8 atoms, 1,512 k-points) on 4 vCPUs (Intel Xeon), summing to 3.7 min.", "Together these used 3.8 vCPU-hours.", "These runs were for 6 cuts of its faces together."]}}